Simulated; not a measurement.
{"formula": "Ba2Mg4In3Sn", "space_group": "P-4m2", "property": "plasma frequency and Fermi velocity", "method": {"name": "r²SCAN", "program": "The DFT code and BoltzTraP2 26.3.1", "known_error": "In our tests on 28 metals, its plasma frequencies missed the measured ones by 13% in the median and were mostly too high, most of all in the magnets Fe and FeSn, at 1.7 and 2.6 times the measured."}, "notes": ["BoltzTraP2 interpolated the bands from 1155 irreducible k-points. The sums over the Fermi surface are at 300 K, without spin–orbit coupling. The plasma frequency is Drude's, unscreened. All electrons are taken to have one mean free path λ, which isn't calculated. Correlations that make electrons heavier are left out."], "values": {"plasma_frequency_eV": 4.08, "rms_fermi_velocity_1e5_m_per_s": 6.18, "resistivity_times_mean_free_path_1e-16_ohm_m2": 19.4, "lowest_plasma_frequency_eV": 2.77, "highest_plasma_frequency_eV": 4.59, "resistivity_times_mean_free_path_along_best_axis_1e-16_ohm_m2": 15.5, "resistivity_times_mean_free_path_along_worst_axis_1e-16_ohm_m2": 39.2}, "structure": {"cell": {"a": 4.92, "c": 12.303}, "sites": [["Ba", "2g", 0, 0.5, 0.2521], ["Mg", "1a", 0, 0, 0], ["Mg", "1b", 0.5, 0.5, 0], ["Mg", "2g", 0, 0.5, 0.6339], ["In", "1c", 0.5, 0.5, 0.5], ["In", "2g", 0, 0.5, 0.8672], ["Sn", "1d", 0, 0, 0.5]], "relaxed_in": "r²SCAN", "starting_structure": "a calculated one from the Alexandria database"}, "ground_state": {"method": "r²SCAN", "program": "dft", "energy_above_hull_meV_per_atom": 65, "magnetic_order": "none"}, "notes_on_the_results": {"notes": ["The plasma frequency is 4.59 eV in the ab plane and 2.77 along c, with a root mean square of 4.08. On their own k-mesh, these sums have 0.50 states per eV and atom at the Fermi level.", "The resistivity times λ is 15.5 × 10⁻¹⁶ Ω m² in the ab plane and 39.2 along c, with a harmonic mean of 19.4."]}, "run_times": {"this_property": ["r²SCAN single point with band energies (10 atoms, 144 k-points, bands at 40 k-points): 22 s on 4 vCPUs (AMD EPYC).", "r²SCAN single point with band energies, 8 runs (10 atoms, 144 k-points): from 13 s (bands at 84 k-points) to 53 s (bands at 1,155 k-points) on 16 vCPUs (AMD EPYC), summing to 4.3 min.", "BoltzTraP2, band interpolation and Boltzmann transport, 5 runs (10 atoms, 6 bands): from 3 s (40 irreducible k-points) to 14 s (1,155 irreducible k-points) on 4 vCPUs (AMD EPYC), summing to 30 s.", "Together these used 73 vCPU-minutes."]}}